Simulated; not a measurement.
{"formula": "Sr2MgGeN", "space_group": "P4/mmm", "property": "Bader charges", "method": {"name": "r²SCAN, with Bader's analysis of the density", "program": "our DFT code", "known_error": "In our tests on over 100 crystals, our DFT code's and VASP's mean charges of an element differed by 0.01 e in the median, and by about 0.3 e at most, in perchlorates, where our DFT code's match a calculation with all the electrons."}, "notes": ["A Bader charge is not an oxidation state: in a salt it's usually smaller, and in an alloy it also counts how the atoms share the space.", "Our own script averages the atoms' charges, and gives any maximum of the density on a bond between two like atoms of a non-metal or metalloid to those atoms.", "Electrons between the atoms, as in an electride, count as an atom's unless the density has a maximum there."], "structure": {"cell": {"a": 5.364, "c": 4.052}, "sites": [["Sr", "2e", 0, 0.5, 0.5], ["Mg", "1a", 0, 0, 0], ["Ge", "1c", 0.5, 0.5, 0], ["N", "1b", 0, 0, 0.5]], "relaxed_in": "r²SCAN", "starting_structure": "a calculated one from the Alexandria database"}, "values": {"mean_charges_e": {"Sr": 1.35, "Mg": 1.53, "Ge": -1.95, "N": -2.27}, "mean_basin_volumes_Å3": {"Sr": 19.6, "Mg": 8.2, "Ge": 46.0, "N": 23.1}}, "ground_state": {"method": "r²SCAN", "program": "our DFT code", "energy_above_hull_meV_per_atom": 132, "magnetic_order": "none"}, "run_times": {"this_property": ["Our DFT code, r²SCAN single point with Bader charges (5 atoms, 768 k-points): 10 s on 4 vCPUs (AMD EPYC)."]}}